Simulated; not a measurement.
{"series": "Capture at the (-1/-2) level of Li_Zn in wurtzite ZnO, alone and with a neighbouring defect", "what_changes": "the neighbour", "about": "These values are gathered from the members' own records, and the series may have further members that aren't given here. A pair of members is compared in the methods that have both. The methods disagree on it if two put it in opposite orders, each by more than any stated margin, and it's otherwise too close to tell if one is within that margin. Signs are counted likewise. A percentage is null where the mean size is within the margin. Agreement between methods doesn't show that they're right.", "quantities": [{"quantity": "the level above the valence band, in eV", "methods_and_checks": ["DFT, in supercells of 120 to 224 sites, with the screened hybrid HSE06, r²SCAN with 1/ε∞ of exact exchange (DD-r²SCAN), the middle-range hybrid HISS and plain r²SCAN. Each has its own band edges and its own curves, along the line between the two charges' minima. A small v is a vacancy. HSE06's levels passed their lab check, missing 55 measured ones, mostly in Si, Ge and GaN, by 0.13 eV on average (10% of the gap), while HISS's and r²SCAN's failed it. HSE06's differences within a host missed by 0.14 eV, nearly their own mean size, its only three in oxides were about 0.4 eV too shallow, and no gate oxide or silicon nitride was checked."], "members": [{"member": "Li_Zn–v_Zn", "note": "-1 is never the stable charge.", "HSE06": 1.08, "DD-r²SCAN": 1.59, "HISS": 1.6, "r²SCAN": 0.5}, {"member": "Li_Zn–Li_Zn", "note": "Its own record has further notes.", "HSE06": 1.03, "DD-r²SCAN": 1.57, "HISS": 1.62}, {"member": "Li_Zn–Na_Zn", "note": "Its own record has further notes.", "HSE06": 1.08, "DD-r²SCAN": 1.61, "HISS": 1.64, "r²SCAN": 0.48}, {"member": "Ag_Zn–Li_Zn", "note": "Its own record has further notes.", "HSE06": 1.75, "DD-r²SCAN": 2.14, "HISS": 2.16}], "agreement": {"margin": 0.03, "all methods": {"on_each_member's_sign": {"agree": 4, "disagree": 0}, "on_each_pair's_order": {"agree": 3, "disagree": 0, "too_close_to_tell": 3}}, "DD-r²SCAN against HSE06": {"on_each_member's_sign": {"agree": 4, "disagree": 0}, "on_each_pair's_order": {"agree": 4, "disagree": 0, "too_close_to_tell": 2}, "mean_difference": 0.493, "mean_absolute_difference_as_percent_of_the_mean_size": 39.9, "mean_absolute_difference_in_changes_between_members_as_percent_of_their_mean_size": 21.8}, "HISS against HSE06": {"on_each_member's_sign": {"agree": 4, "disagree": 0}, "on_each_pair's_order": {"agree": 3, "disagree": 0, "too_close_to_tell": 3}, "mean_difference": 0.52, "mean_absolute_difference_as_percent_of_the_mean_size": 42.1, "mean_absolute_difference_in_changes_between_members_as_percent_of_their_mean_size": 26.9}, "r²SCAN against HSE06": {"on_each_member's_sign": {"agree": 2, "disagree": 0}, "on_each_pair's_order": {"agree": 0, "disagree": 0, "too_close_to_tell": 1}, "mean_difference": -0.59, "mean_absolute_difference_as_percent_of_the_mean_size": 54.6, "mean_absolute_difference_in_changes_between_members_as_percent_of_their_mean_size": null}}}, {"quantity": "the mean of the two charges' relaxation energies, in eV", "methods_and_checks": ["DFT, in supercells of 120 to 224 sites, with the screened hybrid HSE06, r²SCAN with 1/ε∞ of exact exchange (DD-r²SCAN), the middle-range hybrid HISS and plain r²SCAN. Each has its own band edges and its own curves, along the line between the two charges' minima. A small v is a vacancy. These missed their lab check: 20 in HSE06, mostly in GaN, were too large by 0.17 eV on average (53% of their mean), as an offset and not a factor, though changes within a host were good to 28%."], "members": [{"member": "Li_Zn–v_Zn", "note": "-1 is never the stable charge.", "HSE06": 0.72, "DD-r²SCAN": 0.88, "HISS": 1.01, "r²SCAN": 0.25}, {"member": "Li_Zn–Li_Zn", "note": "Its own record has further notes. HSE06's and DD-r²SCAN's rest on an extended curve.", "HSE06": 0.97, "DD-r²SCAN": 1.15, "HISS": 1.26}, {"member": "Li_Zn–Na_Zn", "note": "Its own record has further notes. HSE06's rests on an extended curve.", "HSE06": 0.79, "DD-r²SCAN": 0.91, "HISS": 1.03, "r²SCAN": 0.23}, {"member": "Ag_Zn–Li_Zn", "note": "Its own record has further notes.", "HSE06": 0.83, "DD-r²SCAN": 0.86, "HISS": 0.93}], "agreement": {"margin": 0.03, "all methods": {"on_each_member's_sign": {"agree": 4, "disagree": 0}, "on_each_pair's_order": {"agree": 3, "disagree": 2, "too_close_to_tell": 1}}, "DD-r²SCAN against HSE06": {"on_each_member's_sign": {"agree": 4, "disagree": 0}, "on_each_pair's_order": {"agree": 3, "disagree": 1, "too_close_to_tell": 2}, "mean_difference": 0.122, "mean_absolute_difference_as_percent_of_the_mean_size": 14.8, "mean_absolute_difference_in_changes_between_members_as_percent_of_their_mean_size": 62.0}, "HISS against HSE06": {"on_each_member's_sign": {"agree": 4, "disagree": 0}, "on_each_pair's_order": {"agree": 3, "disagree": 2, "too_close_to_tell": 1}, "mean_difference": 0.23, "mean_absolute_difference_as_percent_of_the_mean_size": 27.8, "mean_absolute_difference_in_changes_between_members_as_percent_of_their_mean_size": 78.5}, "r²SCAN against HSE06": {"on_each_member's_sign": {"agree": 2, "disagree": 0}, "on_each_pair's_order": {"agree": 0, "disagree": 0, "too_close_to_tell": 1}, "mean_difference": -0.515, "mean_absolute_difference_as_percent_of_the_mean_size": 68.2, "mean_absolute_difference_in_changes_between_members_as_percent_of_their_mean_size": 128.6}}}, {"quantity": "the classical barrier to capturing an electron, in eV, where the level is in the gap and the curves give one under 2.5", "methods_and_checks": ["DFT, in supercells of 120 to 224 sites, with the screened hybrid HSE06, r²SCAN with 1/ε∞ of exact exchange (DD-r²SCAN), the middle-range hybrid HISS and plain r²SCAN. Each has its own band edges and its own curves, along the line between the two charges' minima. A small v is a vacancy. These missed their lab check: half of 16 in HSE06 were 0.12 to 2.3 eV where the measured activation energy is under 0.09, so a high one doesn't show that the real capture is slow."], "members": [{"member": "Li_Zn–v_Zn", "note": "-1 is never the stable charge. HSE06's rests on an extended curve.", "HSE06": 0.09}, {"member": "Li_Zn–Li_Zn", "note": "Its own record has further notes.", "HSE06": 0.02, "DD-r²SCAN": 0.05, "HISS": 0.04}, {"member": "Li_Zn–Na_Zn", "note": "Its own record has further notes.", "HSE06": 0.07}, {"member": "Ag_Zn–Li_Zn", "note": "Its own record has further notes.", "HSE06": 0.0, "DD-r²SCAN": 0.03, "HISS": 0.03}]}, {"quantity": "the classical barrier to capturing a hole, in eV, where the level is in the gap and the curves give one under 2.5", "methods_and_checks": ["DFT, in supercells of 120 to 224 sites, with the screened hybrid HSE06, r²SCAN with 1/ε∞ of exact exchange (DD-r²SCAN), the middle-range hybrid HISS and plain r²SCAN. Each has its own band edges and its own curves, along the line between the two charges' minima. A small v is a vacancy. These missed their lab check: half of 16 in HSE06 were 0.12 to 2.3 eV where the measured activation energy is under 0.09, so a high one doesn't show that the real capture is slow."], "members": [{"member": "Li_Zn–v_Zn", "note": "-1 is never the stable charge. HSE06's, HISS's and r²SCAN's rest on an extended curve.", "r²SCAN": 0.07}, {"member": "Li_Zn–Li_Zn", "note": "Its own record has further notes. HSE06's, DD-r²SCAN's and HISS's rest on an extended curve.", "HSE06": 0.04, "HISS": 0.07}, {"member": "Li_Zn–Na_Zn", "note": "Its own record has further notes. HSE06's, DD-r²SCAN's, HISS's and r²SCAN's rest on an extended curve.", "HSE06": 0.08, "r²SCAN": 0.07}, {"member": "Ag_Zn–Li_Zn", "note": "Its own record has further notes. HSE06's, DD-r²SCAN's and HISS's rest on an extended curve."}]}]}